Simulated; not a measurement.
{"material": "amorphous SiO₂/largely crystalline HfO₂ with an oxide layer of 50% Po and 50% Y, at 3.6×10¹⁴ cations/cm²", "family": "thinner and thicker dipole layers between amorphous silica and largely crystalline hafnia", "design": {"dopant": "Y", "codopant": "Po", "share": 50, "cations": 4}, "added_cations_1e14_per_cm2": {"Po": 1.81, "Y": 1.81}, "method": "Learned potentials made this structure. NEP89 quenched the two films, and PET-MAD relaxed them, and then, with every mass set to 25 u, melted the middle of the stack at 5000 K, held it at 3200 K for 4.5 ps, cooled it to 1400 K in 9 ps and then to 100 K, and relaxed it. r²SCAN at 500 eV (PAW, Γ point, dipole correction) then relaxed it for up to 12 steps, towards 0.12 eV/Å. Atoms tagged 0 stayed where the potentials put them, and those tagged 2 moved as one body. The undoped stacks' and crystalline oxides' values were calculated beforehand in the DFT code, with the same PAW files. A threshold shift is the vacuum step of a blank, which is the same stack with a layer of HfO₂, less this stack's. The blank's layer has as many cations as this one. What HSE06 adds to the blank is taken from a blank with eight. No cell was tested for whether bonds still join the silica to the hafnia.", "check_against_measurements": "At this dose the method failed its check. With La, Al and Y, mean shifts from the blank were 0.165 V off, where predicting no shift gives 0.166, though the three came out in the measured order. From the stack with no layer, which wasn't the check's zero, they were 0.05 V off. The measured values were interpolated or scaled from other doses, and the other elements and quantities are unchecked at this one. No measured shift was compared for Po. Measured with Y alone, in other stacks: −0.14 V for 0.1 nm of its oxide, and −0.22 V for 0.7 nm (Zheng et al., IEEE Transactions on Electron Devices, 2022).", "limits": "There is no silicon channel, gate metal or fixed charge, and the layer was put at the interface by hand. The potentials have no explicit long-range electrostatics. PET-MAD's energies favour large dipoles more than r²SCAN's do, so it probably exaggerates differences between layers. The slab's free faces can set its gap. The melt's height is fixed by an assumed volume for each oxide, which the added thickness mostly repeats.", "note": "This is one small glass. Its step scatters from glass to glass by 0.6 to 1.2 V, depending on the layer, so only the mean of many is a prediction. A state's shares are as the DFT code divides it among the atoms, and another division would give other shares.", "zero_of_the_shifts": "The blank only adds HfO₂ to HfO₂, which should shift nothing, yet its vacuum step lies 0.21 ± 0.05 V from that of the stack with no layer, for an unknown cause. So the zero of these shifts is unsure by about that much, and those from the blank were mostly more negative than the measured ones.", "threshold_shift_of_all_cells_V": {"mean": -0.517, "standard_error": 0.073, "cells": 127, "mean_from_the_stack_with_no_layer": -0.297}, "r2SCAN": {"vacuum_step_hafnia_less_silica_eV": -0.473, "slab_gap_eV": 3.125, "highest_filled_state_shares": {"O": 0.95, "Si": 0.0, "Hf": 0.05, "Y": 0.0, "Po": 0.0}, "lowest_empty_state_shares": {"O": 0.47, "Si": 0.01, "Hf": 0.03, "Y": 0.03, "Po": 0.46}, "threshold_shift_V": -1.37, "largest_force_left_eV_per_angstrom": 0.106, "dopants": {"Po": {"effective_coordination_number": 3.25, "oxygen_bond_angstrom": 2.023, "share_of_its_oxygens_on_Si": 0.17, "share_of_its_oxygens_on_Hf": 0.67}, "Y": {"effective_coordination_number": 4.5, "oxygen_bond_angstrom": 2.228, "share_of_its_oxygens_on_Si": 0.33, "share_of_its_oxygens_on_Hf": 0.67}}, "Si_O_Si_bridges": 46, "oxygens_on_one_Si": 4, "O_O_bonds": 0}, "structure_from_the_learned_potentials": {"cell_angstrom": [10.5, 10.5, 28.0], "elements": "O Si O Si O O O Si Si Si Si O O O O O O O Si O O O O O O O O Si Si O O O Si Si Si Si O O O O O Si O Si Si O O Si O O O Si Si Si O O Si O O O O O O O O O O Si Si O O Si O O O Hf Hf O O O O Hf Hf O O Hf O O O Hf Hf O Hf O O O O O O Hf Hf Hf O Hf Hf O O O O O O O O O Hf Hf Hf O O O O Hf Hf O O O Hf O O Hf O Hf Hf O Hf O O O O Hf O O O O O Y O O Po O Y O O O Po", "tags": "00011100100010000111001100100010110000110000111000011111110011111011111012211122112222122111112111222211121111111112222122222211112121212212222211111111111", "positions_angstrom": [[5.39, 8.342, 5.833], [2.246, 3.444, 5.916], [2.34, 6.485, 7.901], [2.459, 8.966, 11.41], [9.082, 5.181, 10.708], [6.27, 4.649, 13.513], [1.194, 2.421, 5.199], [0.856, 8.887, 6.415], [7.761, 4.417, 10.103], [4.861, 2.137, 6.531], [2.404, 6.354, 6.271], [0.125, 1.775, 7.524], [9.505, 9.649, 10.533], [1.341, 10.381, 5.977], [5.27, 7.155, 8.148], [6.27, 3.005, 6.543], [5.158, 4.375, 8.391], [3.254, 3.73, 9.891], [1.758, 1.32, 11.215], [5.666, 6.911, 12.492], [3.773, 2.955, 5.624], [7.704, 4.504, 8.427], [9.382, 9.654, 13.305], [3.239, 5.881, 17.076], [3.962, 6.274, 5.903], [1.108, 8.76, 8.012], [2.516, 8.079, 10.059], [6.443, 4.4, 7.396], [5.823, 9.786, 6.446], [7.312, 9.922, 5.857], [7.241, 0.392, 10.158], [1.628, 7.661, 5.676], [5.584, 5.306, 12.226], [6.811, 1.728, 10.968], [0.986, 2.712, 8.504], [5.941, 8.342, 9.004], [6.418, 5.698, 6.404], [5.719, 9.681, 8.075], [2.76, 0.054, 11.173], [0.986, 8.818, 12.052], [4.353, 1.982, 8.082], [0.433, 1.247, 6.02], [5.031, 0.62, 5.973], [8.786, 10.09, 6.41], [10.209, 9.871, 11.987], [5.273, 8.535, 10.47], [3.567, 8.4, 12.428], [1.553, 7.498, 8.914], [9.752, 8.802, 6.147], [9.444, 0.815, 5.558], [1.853, 4.984, 5.581], [2.772, 4.052, 11.375], [0.124, 5.148, 10.191], [5.172, 8.402, 12.096], [0.4, 0.88, 11.961], [2.4, 2.595, 12.106], [5.992, 0.508, 13.731], [5.414, 2.373, 10.391], [0.121, 3.906, 9.151], [8.699, 10.322, 8.025], [7.548, 8.352, 9.295], [6.428, 5.057, 10.829], [3.974, 4.834, 12.141], [0.366, 6.615, 9.563], [1.511, 1.78, 9.705], [2.088, 3.343, 7.515], [1.361, 4.886, 11.284], [8.27, 9.822, 9.504], [4.578, 3.101, 9.213], [7.908, 2.881, 10.603], [6.694, 1.434, 12.534], [5.295, 6.881, 6.546], [10.302, 5.741, 13.74], [7.717, 0.562, 22.797], [7.389, 9.312, 20.984], [9.995, 5.798, 18.742], [7.154, 0.591, 17.129], [3.525, 7.534, 18.953], [10.158, 0.567, 22.746], [4.86, 9.318, 20.787], [5.969, 0.585, 19.014], [2.051, 7.549, 17.502], [1.026, 4.062, 21.272], [2.466, 4.061, 22.799], [4.907, 7.567, 22.746], [8.862, 5.812, 22.372], [0.766, 4.104, 19.17], [7.717, 4.062, 22.801], [2.139, 2.312, 20.985], [9.768, 2.288, 18.649], [4.689, 5.826, 18.62], [0.712, 2.366, 17.299], [7.194, 3.909, 17.302], [1.976, 4.155, 15.195], [2.467, 0.561, 22.799], [6.864, 0.492, 15.092], [8.18, 4.499, 15.632], [5.875, 2.366, 17.063], [7.389, 2.313, 20.985], [3.611, 5.811, 22.374], [3.612, 9.31, 22.372], [6.276, 4.064, 21.274], [0.69, 5.748, 17.182], [4.587, 2.283, 18.618], [9.73, 9.367, 18.708], [2.139, 9.312, 20.984], [8.406, 2.221, 17.102], [0.776, 7.521, 19.162], [8.641, 0.534, 18.88], [6.036, 7.582, 19.108], [0.675, 0.541, 19.128], [8.724, 4.221, 18.616], [8.552, 9.481, 16.88], [4.493, 1.049, 13.986], [1.985, 4.069, 17.395], [1.025, 0.562, 21.273], [8.863, 2.313, 22.374], [10.158, 4.067, 22.743], [10.112, 2.319, 20.788], [0.623, 9.272, 17.293], [7.717, 7.562, 22.798], [1.026, 7.562, 21.27], [8.862, 9.312, 22.373], [2.466, 7.561, 22.797], [10.11, 9.321, 20.787], [10.11, 5.821, 20.787], [7.18, 7.705, 17.255], [3.428, 0.612, 18.875], [1.341, 7.615, 15.394], [1.914, 0.524, 17.428], [2.139, 5.811, 20.984], [4.579, 9.334, 18.662], [6.276, 7.562, 21.273], [3.491, 4.034, 18.77], [6.276, 0.562, 21.272], [6.006, 4.043, 19.1], [7.389, 5.811, 20.986], [10.158, 7.567, 22.743], [8.748, 7.447, 18.517], [3.612, 2.311, 22.374], [4.861, 2.318, 20.79], [4.907, 4.066, 22.745], [4.907, 0.564, 22.745], [4.86, 5.821, 20.789], [6.234, 5.844, 17.182], [10.217, 9.344, 15.259], [1.403, 0.448, 15.368], [5.932, 9.271, 17.132], [8.128, 5.755, 14.133], [8.072, 7.323, 15.432], [2.765, 1.971, 14.658], [3.166, 2.229, 16.858], [3.125, 9.286, 17.182], [5.919, 9.509, 12.969], [1.692, 5.978, 14.233]]}, "structure_after_r2SCAN": {"cell_angstrom": [10.5, 10.5, 28.0], "elements": "O Si O Si O O O Si Si Si Si O O O O O O O Si O O O O O O O O Si Si O O O Si Si Si Si O O O O O Si O Si Si O O Si O O O Si Si Si O O Si O O O O O O O O O O Si Si O O Si O O O Hf Hf O O O O Hf Hf O O Hf O O O Hf Hf O Hf O O O O O O Hf Hf Hf O Hf Hf O O O O O O O O O Hf Hf Hf O O O O Hf Hf O O O Hf O O Hf O Hf Hf O Hf O O O O Hf O O O O O Y O O Po O Y O O O Po", "tags": "00011100100010000111001100100010110000110000111000011111110011111011111012211122112222122111112111222211121111111112222122222211112121212212222211111111111", "positions_angstrom": [[5.39, 8.342, 5.833], [2.246, 3.444, 5.916], [2.34, 6.485, 7.901], [2.445, 8.945, 11.422], [9.075, 5.17, 10.703], [6.239, 4.591, 13.459], [1.194, 2.421, 5.199], [0.856, 8.887, 6.415], [7.761, 4.4, 10.092], [4.861, 2.137, 6.531], [2.404, 6.354, 6.271], [0.125, 1.775, 7.524], [9.562, 9.619, 10.438], [1.341, 10.381, 5.977], [5.27, 7.155, 8.148], [6.27, 3.005, 6.543], [5.158, 4.375, 8.391], [3.242, 3.719, 9.856], [1.758, 1.292, 11.169], [5.667, 6.876, 12.448], [3.773, 2.955, 5.624], [7.704, 4.504, 8.427], [9.263, 9.652, 13.155], [3.105, 5.775, 16.81], [3.962, 6.274, 5.903], [1.108, 8.76, 8.012], [2.501, 8.063, 10.069], [6.443, 4.4, 7.396], [5.823, 9.786, 6.446], [7.312, 9.922, 5.857], [7.252, 0.367, 10.149], [1.628, 7.661, 5.676], [5.565, 5.275, 12.193], [6.815, 1.712, 10.934], [0.986, 2.712, 8.504], [5.941, 8.342, 9.004], [6.418, 5.698, 6.404], [5.719, 9.681, 8.075], [2.759, 0.026, 11.16], [0.968, 8.817, 12.058], [4.353, 1.982, 8.082], [0.433, 1.247, 6.02], [5.031, 0.62, 5.973], [8.786, 10.09, 6.41], [10.191, 9.863, 11.916], [5.24, 8.513, 10.444], [3.55, 8.348, 12.42], [1.553, 7.498, 8.914], [9.752, 8.802, 6.147], [9.444, 0.815, 5.558], [1.853, 4.984, 5.581], [2.761, 4.036, 11.338], [0.116, 5.151, 10.186], [5.151, 8.358, 12.066], [0.39, 0.868, 11.898], [2.388, 2.574, 12.045], [5.936, 0.48, 13.632], [5.419, 2.367, 10.366], [0.121, 3.906, 9.151], [8.699, 10.322, 8.025], [7.545, 8.34, 9.29], [6.421, 5.028, 10.8], [3.955, 4.825, 12.092], [0.356, 6.613, 9.548], [1.537, 1.749, 9.661], [2.088, 3.343, 7.515], [1.361, 4.882, 11.262], [8.277, 9.803, 9.488], [4.578, 3.1, 9.204], [7.918, 2.859, 10.567], [6.676, 1.433, 12.491], [5.295, 6.881, 6.546], [10.304, 5.688, 13.619], [7.542, 0.429, 22.565], [7.214, 9.179, 20.752], [9.832, 5.665, 18.513], [7.03, 0.473, 16.987], [3.372, 7.397, 18.739], [9.982, 0.434, 22.514], [4.685, 9.186, 20.556], [5.811, 0.453, 18.802], [1.905, 7.431, 17.307], [0.851, 3.929, 21.04], [2.291, 3.928, 22.567], [4.732, 7.434, 22.514], [8.687, 5.679, 22.14], [0.6, 3.965, 18.929], [7.542, 3.929, 22.569], [1.964, 2.179, 20.753], [9.633, 2.17, 18.427], [4.544, 5.701, 18.372], [0.572, 2.234, 17.063], [7.055, 3.787, 17.099], [1.866, 4.013, 15.004], [2.292, 0.428, 22.567], [6.816, 0.429, 14.964], [8.221, 4.428, 15.536], [5.742, 2.242, 16.863], [7.214, 2.181, 20.753], [3.436, 5.679, 22.142], [3.437, 9.178, 22.14], [6.101, 3.931, 21.042], [0.548, 5.624, 16.949], [4.43, 2.162, 18.399], [9.572, 9.226, 18.495], [1.964, 9.179, 20.752], [8.268, 2.11, 16.906], [0.601, 7.388, 18.936], [8.491, 0.404, 18.669], [5.881, 7.451, 18.852], [0.511, 0.417, 18.898], [8.56, 4.095, 18.426], [8.409, 9.338, 16.687], [4.43, 1.001, 13.845], [1.825, 3.935, 17.182], [0.85, 0.429, 21.041], [8.688, 2.18, 22.142], [9.982, 3.935, 22.511], [9.936, 2.186, 20.556], [0.486, 9.143, 17.098], [7.542, 7.429, 22.566], [0.852, 7.43, 21.039], [8.687, 9.179, 22.141], [2.291, 7.428, 22.565], [9.936, 9.188, 20.555], [9.935, 5.688, 20.555], [7.03, 7.581, 17.01], [3.278, 0.482, 18.668], [1.264, 7.529, 15.22], [1.773, 0.386, 17.235], [1.964, 5.678, 20.752], [4.436, 9.202, 18.437], [6.101, 7.429, 21.041], [3.336, 3.925, 18.535], [6.101, 0.429, 21.04], [5.845, 3.928, 18.863], [7.214, 5.678, 20.754], [9.983, 7.434, 22.511], [8.588, 7.296, 18.266], [3.437, 2.178, 22.142], [4.686, 2.185, 20.558], [4.732, 3.933, 22.513], [4.732, 0.431, 22.513], [4.685, 5.688, 20.557], [6.089, 5.715, 16.918], [10.086, 9.197, 15.082], [1.286, 0.295, 15.169], [5.792, 9.151, 16.905], [8.148, 5.606, 14.0], [7.975, 7.224, 15.181], [2.638, 1.839, 14.507], [3.034, 2.095, 16.67], [2.988, 9.159, 16.972], [5.903, 9.483, 12.891], [1.676, 5.877, 14.161]]}, "run_times": ["melt and quench of 2 cells with the learned potential PET-MAD, 64 runs (155 atoms): 2,011 to 4,575 s each on 4 vCPUs (AMD EPYC, Intel Xeon).", "r²SCAN relaxation, 128 runs (155 atoms): 317 to 1,698 s each on 16 vCPUs (AMD EPYC, Intel Xeon).", "HSE06 single point, 4 runs (155 atoms): 602 to 861 s each on 16 vCPUs (AMD EPYC)."]}